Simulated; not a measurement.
{"formula": "YSc2Sb", "space_group": "Cmcm", "property": "altermagnetism and spin splitting", "method": {"name": "r²SCAN+rVV10", "program": "dft", "known_error": "Its classing of a given order agreed with a second analysis for all 137 antiferromagnets in our tests, so it is as sure as the calculated order and structure."}, "notes": ["The values leave out spin–orbit coupling.", "The remaining notes are on the crystal's structure and ground state.", "r²SCAN+rVV10 can give a metal moments that are too large, or that the real one lacks, and can choose the wrong order."], "structure": {"cell": {"a": 4.312, "b": 21.345, "c": 4.407}, "sites": [["Y", "4c", 0, 0.1934, 0.25], ["Sc", "4c", 0, 0.5577, 0.25], ["Sc", "4c", 0, 0.9445, 0.25], ["Sb", "4c", 0, 0.3406, 0.25]], "relaxed_in": "r²SCAN+rVV10", "starting_structure": "a calculated one from the Alexandria database"}, "values": {"is_altermagnet": false, "largest_spin_moment_within_a_sphere_μB": 0.37}, "ground_state": {"method": "r²SCAN+rVV10", "program": "dft", "energy_above_hull_meV_per_atom": 16, "magnetic_order": "antiferromagnetic"}, "notes_on_the_results": {"notes": ["In the calculated order, spins are parallel out to 3.31 Å, and opposed in all of the Sc1–Sc1 pairs at 4.31 Å and in none at 4.41 Å. An element's sites are numbered as they come in the structure. The real crystal's pattern can be another.", "It isn't an altermagnet, since a translation takes one spin's atoms to the other's, which makes the two spins' bands the same at every k-point. None of the orders that were searched is one."]}}